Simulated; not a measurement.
{"formula": "Na8TiAs4", "space_group": "Fd-3m", "property": "orbital make-up of the electronic states", "method": {"name": "r²SCAN, with Löwdin's projections of the states", "program": "our DFT code", "known_error": "In our tests on 61 crystals, our DFT code and VASP agreed within 0.05 eV on a centre and 1 point on a share nine times in ten, but another choice of orbitals often changes a share by 10 to 60% of itself, and typically moves a centre by 0.1 eV, or by 0.3 for an early metal's d and 0.7 for a metal's p."}, "notes": ["Our DFT code projects the states on free atoms' orbitals, made orthogonal by Löwdin's method, and our own script averages over energy, so counts and shares are approximate.", "A shell's centre is the mean energy of the middle 80% of its filled states, over all its element's atoms, and its marks are the means around their 10% and 90% points. Its count includes its share of the bonds, so a formally empty shell has one too.", "Energies are from the valence-band top, and states are counted down to −17 eV. A shell may have gaps between its marks, so its centre is a mean and needn't be a level. Weight in a distant band can pull a mark far out, and the centre too.", "The shares of the highest filled and the lowest empty state are means over any states that are degenerate with them. Those within 0.3 eV can differ, since a flatter band nearby can outweigh that state.", "The rest of the states lies in shells that aren't named, such as most elements' outer s, or in no orbital, as between the atoms. Most metals' empty p shells aren't projected on, so their neighbours' counts and shares take in part of that weight.", "The remaining notes are on the crystal's structure and ground state.", "The gap in r²SCAN is typically 20 to 30% too narrow, by our tests."], "structure": {"origin_choice": 2, "cell": {"a": 13.719}, "sites": [["Na", "16c", 0, 0, 0], ["Na", "48f", 0.4039, 0.125, 0.125], ["Ti", "8a", 0.125, 0.125, 0.125], ["As", "32e", 0.23, 0.23, 0.23]], "relaxed_in": "r²SCAN", "starting_structure": "a calculated one from the Materials Project"}, "values": {"filled_shells": {"Ti 3d": {"electrons_per_atom": 2.8, "centre_eV": -1.36, "lower_mark_eV": null, "upper_mark_eV": -0.8}, "As 4s": {"electrons_per_atom": 1.7, "centre_eV": -9.37, "lower_mark_eV": -9.8, "upper_mark_eV": -8.9}, "As 4p": {"electrons_per_atom": 4.5, "centre_eV": -1.25, "lower_mark_eV": -2.3, "upper_mark_eV": -0.3}}, "shares_within_0.3_eV_of_the_valence_band_top_percent": {"As 4p": 91, "Ti 3d": 3, "the rest": 6}, "shares_within_0.3_eV_of_the_conduction_band_bottom_percent": {"Ti 3d": 58, "As 4s": 7, "As 4p": 4, "the rest": 31}, "shares_of_the_highest_filled_state_percent": {"As 4p": 97, "the rest": 3}, "shares_of_the_lowest_empty_state_percent": {"Ti 3d": 55, "As 4s": 9, "As 4p": 2, "the rest": 34}}, "ground_state": {"method": "r²SCAN", "program": "our DFT code", "energy_above_hull_meV_per_atom": 0, "magnetic_order": "none"}, "notes_on_the_results": {"notes": ["Part of Ti 3d lies far down, among the s bands, which pull its lower mark down to −4.0 eV, so that isn't given as a value."]}, "run_times": {"this_property": ["Our DFT code, r²SCAN single point with density of states (26 atoms, 4×4×4 k-mesh, 7×7×7 k-mesh for the density of states): 27 s on 16 vCPUs (AMD EPYC)."]}}